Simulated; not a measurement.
{"formula": "La3Ir4Al7", "space_group": "C2/m", "property": "electric field gradients and quadrupole couplings", "method": {"name": "r²SCAN", "program": "dft", "known_error": "These runs use's own PAW data, which differ from the ground state's."}, "notes": ["The gradients are for atoms at rest. Vzz is the tensor's principal value of largest size. A coupling is the size of eQVzz/h, for the isotope's tabulated quadrupole moment Q (Stone, IAEA, INDC(NDS)-0833, 2021). A site's number counts its element's sites in the structure's order.", "Spin–orbit coupling is left out, which can move the gradients at and beside Ir. In our tests it moved some heavy elements' by next to nothing, and Bi's in Bi₂Se₃ by over half."], "caution": "Some of these results are doubtful; see the notes after them.", "structure": {"cell": {"a": 15.789, "b": 4.29, "c": 9.718, "beta": 125.15}, "sites": [["La", "2a", 0, 0, 0], ["La", "4i", 0.3067, 0, 0.2981], ["Ir", "4i", 0.1098, 0, 0.8324], ["Ir", "4i", 0.3385, 0, 0.7143], ["Al", "2c", 0, 0, 0.5], ["Al", "4i", 0.1594, 0, 0.424], ["Al", "4i", 0.3172, 0, 0.9808], ["Al", "4i", 0.494, 0, 0.7078]], "relaxed_in": "r²SCAN", "starting_structure": "a calculated one from the Alexandria database"}, "values": {"sites": {"La1": {"Vzz_1e21_V_per_m2": -9.31, "asymmetry": 0.23, "isotope": "139La", "quadrupole_coupling_size_MHz": 46.4, "highest_NQR_line_MHz": 9.88}, "La2": {"Vzz_1e21_V_per_m2": 11.4, "asymmetry": 0.44, "isotope": "139La", "quadrupole_coupling_size_MHz": 57.0, "highest_NQR_line_MHz": 12.0}, "Ir1": {"Vzz_1e21_V_per_m2": 33.5, "asymmetry": 0.56, "Vzz_axis": "at 85° to its shortest bond (to Al)", "isotope": "191Ir", "quadrupole_coupling_size_MHz": 662, "highest_NQR_line_MHz": 348}, "Ir2": {"Vzz_1e21_V_per_m2": -19.7, "asymmetry": 0.34, "Vzz_axis": "at 30° to its shortest bond (to Al)", "isotope": "191Ir", "quadrupole_coupling_size_MHz": 388, "highest_NQR_line_MHz": 198}, "Al1": {"Vzz_1e21_V_per_m2": -2.77, "asymmetry": 0.01, "isotope": "27Al", "quadrupole_coupling_size_MHz": 9.81, "highest_NQR_line_MHz": 2.94}, "Al2": {"Vzz_1e21_V_per_m2": 3.1, "asymmetry": 0.06, "isotope": "27Al", "quadrupole_coupling_size_MHz": 11.0, "highest_NQR_line_MHz": 3.29}, "Al3": {"Vzz_1e21_V_per_m2": 1.96, "asymmetry": 0.02, "isotope": "27Al", "quadrupole_coupling_size_MHz": 6.96, "highest_NQR_line_MHz": 2.09}, "Al4": {"Vzz_1e21_V_per_m2": 2.82, "asymmetry": 0.82, "isotope": "27Al", "quadrupole_coupling_size_MHz": 9.99, "highest_NQR_line_MHz": 2.72}}}, "ground_state": {"method": "r²SCAN", "program": "dft", "energy_above_hull_meV_per_atom": 79, "magnetic_order": "none"}, "notes_on_the_results": {"notes": ["By Löwdin's projections in the DFT code, Ir1's d orbitals hold 8.18 electrons, and dxy + dx²−y² − (dxz + dyz)/2 − dz² is −0.06, with z along the axis of Vzz; Ir2's d orbitals hold 8.18 electrons, and dxy + dx²−y² − (dxz + dyz)/2 − dz² is +0.06, with z along the axis of Vzz. These counts move charge from anions to cations, so they compare only between sites with like neighbours, and to about 0.03 electron. A positive imbalance makes Vzz more positive, but uneven p orbitals, which aren't counted, often outweigh it.", "The gradient at Ir1 and Ir2 is less sure than the known error says.", "At La1, La2, Al1, Al2, Al3 and Al4, a coarser mesh of k-points may change the gradient by up to a quarter, or by 0.04 × 10²¹ V/m² where it is small.", "Where the asymmetry is near 1, Vzz's sign and axis say little."]}, "run_times": {"this_property": ["r²SCAN single point with electric field gradients (14 atoms, 675 k-points): 2.5 min on 4 vCPUs (Intel Xeon).", "r²SCAN single point with electric field gradients on a coarser k-mesh as a check (14 atoms, 375 k-points): 88 s on 4 vCPUs (Intel Xeon).", "r²SCAN single point (14 atoms, 375 k-points): 18 s on 16 vCPUs (AMD EPYC).", "Together these used 21 vCPU-minutes."]}}